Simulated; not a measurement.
{"formula": "GeTa2O6", "space_group": "Cc", "property": "point defect", "of": {"defect": "Co on Ge's site"}, "method": {"name": "r²SCAN supercell at one k-point, searched from several starting structures in PBEsol, corrected for its size, and set against HSE06's band edges", "program": "VASP 6.6.1, with our DFT code for the band edges and the permittivity, and pydefect 0.10.1 for the correction", "known_error": "Twenty-nine levels of Ti to Cu, nearly all in tetrahedral semiconductors, were 0.2 eV from measured ones on average, but both in gaps of over 3.5 eV were 0.8 too high; formation energies were 0.5 eV off for Schottky and Frenkel pairs, nearly all in halides, and a like calculation of neutral oxygen vacancies was 0.8 eV off."}, "notes": ["Charges from +3 to −3 were calculated, in a supercell of 72 atoms whose images lie 10.4 Å apart. There, at one mean-value k-point, away from Γ, VASP relaxed 36 defect structures with PBEsol, and then, with r²SCAN, the best at each charge that the defect held. A relaxation stops, often at its first step in the second functional, once it is predicted to gain under 4 meV more in the first or 8 meV in the second, and that gain is counted. One that runs out of steps may have up to 50 meV left. The size correction (after Kumagai and Oba) uses a static permittivity of 20 to 45 by axis.", "The band edges are HSE06's, by our DFT code, 3.3 eV apart. Aligned by the mean electrostatic potential, HSE06's valence-band top lies 0.33 eV below r²SCAN's, and its conduction-band bottom 0.34 eV above r²SCAN's, whose gap is 2.63 eV with the supercell's settings. These values leave out spin–orbit coupling, which narrows the ground state's gap by 0.05 eV. Unless it is said below, a deep level stays put while those edges move, so its depth changes by that edge's shift.", "Only the nearest neighbours are listed, so longer bonds may be left out.", "The remaining notes are on the crystal's structure and ground state.", "The gap in r²SCAN is typically 20 to 30% too narrow, by our tests."], "caution": "Some of these results are doubtful; see the notes after them.", "values": {"stable_charges": null, "transition_levels": null, "formation_energy_with_fermi_level_at_valence_band_top_eV": null, "formation_energy_with_fermi_level_in_mid_gap_eV": null}, "structure": {"cell": {"a": 16.9, "b": 4.856, "c": 5.547, "beta": 90.03}, "sites": [["Ge", "4a", 0, 0.1912, 0], ["Ta", "4a", 0.1637, 0.2474, 0.3718], ["Ta", "4a", 0.3268, 0.2544, 0.0341], ["O", "4a", 0.0618, 0.0775, 0.2991], ["O", "4a", 0.1348, 0.4578, 0.6354], ["O", "4a", 0.2103, 0.0627, 0.0495], ["O", "4a", 0.2738, 0.436, 0.3448], ["O", "4a", 0.3502, 0.044, 0.7607], ["O", "4a", 0.4235, 0.4244, 0.0804]], "relaxed_in": "r²SCAN", "starting_structure": "a guess, made by putting other elements into another crystal's structure, and relaxing or resizing it with learned potentials"}, "ground_state": {"method": "r²SCAN", "program": "our DFT code", "energy_above_hull_meV_per_atom": 18, "magnetic_order": "none"}, "notes_on_the_results": {"notes": ["The defect's levels aren't settled, since at a charge of −3 a run didn't finish or didn't settle.", "The study goes on without counting those runs of the defect, so none of the numbers below is settled. As the Fermi level rises through the gap, the defect's charge goes from +3 to +1, then 0, then −1, then −2, then −3. (+3/+1) lies 0.45 eV above the valence-band top and 2.85 eV below the conduction-band bottom. It takes more than one electron at once, but there the charge +2 lies 0.02 eV higher, so near that a negative U isn't shown. (+1/0) lies 0.59 eV above the valence-band top and 2.71 eV below the conduction-band bottom. (0/−1) lies 2.14 eV above the valence-band top and 1.16 eV below the conduction-band bottom. (−1/−2) lies 2.95 eV above the valence-band top and 0.34 eV below the conduction-band bottom. (−2/−3) lies 3.26 eV above the valence-band top and 0.04 eV below the conduction-band bottom.", "At a charge of +1, with four unpaired electrons and 75% of the atoms' spin on one Co, it has 3 O at 1.79 to 2.00 Å, where Ge had 3 O at 1.88 to 2.04 Å, and lies 0.6 Å off the site. At a charge of 0, with three unpaired electrons and 91% of the atoms' spin on one Co, it has 4 O at 1.88 to 2.24 Å, where Ge had 3 O at 1.88 to 2.04 Å, and lies 0.3 Å off the site. At a charge of +3, with four unpaired electrons and 75% of the atoms' spin on one Co, it has 4 O at 1.83 to 2.13 Å, where Ge had 3 O at 1.88 to 2.04 Å, and lies 0.5 Å off the site. At a charge of −1, with two unpaired electrons and 92% of the atoms' spin on one Co, it has 3 O at 1.85 to 1.94 Å, where Ge had 3 O at 1.88 to 2.04 Å, and lies 0.8 Å off the site. At a charge of −2, with one unpaired electron and 80% of the atoms' spin on one Co, it has 3 O at 1.80 to 1.99 Å, where Ge had 3 O at 1.88 to 2.04 Å, and lies 1.2 Å off the site.", "Formation energy, not settled: 1.44 eV with the Fermi level in mid-gap (−0.05 eV at the valence-band top and −0.10 eV at the conduction-band bottom), under the conditions of growth that favour the defect most, with chemical potentials, counted from the elements at 0 K, of −0.21 eV for Co and 0.00 eV for Ge, in equilibrium with elemental Ge and solid CoGe (structure by analogy). Where the energy is below zero, the defect would form until it had moved the Fermi level. These energies put the crystal 18 meV per atom above its competing phases of other formulas, which is within the functional's error, so it is taken as level with them, which narrows the chemical potentials' range or fixes them.", "At a charge of −1 the defect can capture a hole from the valence-band top, which frees 2.14 eV. Its luminescence isn't settled, since its levels aren't, so these numbers are only for information. The atoms then move, by 7.7 amu^½ Å in mass-weighted distance, and give 1.01 eV to phonons, so the emission peaks at 1.13 eV. Of that relaxation, 0.30 eV is the correction for the cell's size, mostly for the ions' polarisation beyond it. The motion and its forces are only those within the cell. By the forces that set off that motion, the phonons' mean energy is 54 meV, and so the Huang–Rhys factor is 19. That makes the band 0.55 eV wide at half its height in the cold, and 0.62 eV at 300 K. The two states' parabolas cross 0.32 eV up, which is the classical barrier to capture without light. Any error in HSE06's gap passes into these energies.", "At a charge of −3 at least one starting structure didn't settle, or rearranged the whole cell, and is left out. Where Co has a partly filled d or f shell, its levels are less sure, since r²SCAN misplaces such a shell. That near the conduction-band bottom, and at so high a charge, (−2/−3) may not lie in the gap at all, given the error of the correction for the cell's size."]}, "run_times": {"this_property": ["Our DFT code, r²SCAN single point (18 atoms, 36 k-points): 17 s on 4 vCPUs (Intel Xeon).", "Our DFT code, HSE06 single point with band energies (18 atoms, 36 k-points, bands at 3 k-points): 93 s on 16 vCPUs (Intel Xeon).", "Our DFT code, r²SCAN single point with band energies (18 atoms, 100 k-points, bands at 4 k-points): 64 s on 4 vCPUs (Intel Xeon).", "Our DFT code, r²SCAN DFPT Γ-point phonons, permittivity and Born charges with their ground state (18 atoms, 72 k-points, further k-points of its own for the field's response): 71 s on 16 vCPUs (AMD EPYC).", "pydefect, finite-size charge corrections, 39 runs: 2 to 3 s each on 4 vCPUs, summing to 86 s.", "Its runs, timed or not, include those on the perfect crystal, and any on an element, but not those behind its hull of competing phases."]}}